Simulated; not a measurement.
{"material": "amorphous Si₅₂B₃₀Ca₁₀La₈ oxide", "nominal_atomic_percent": {"B": 11.07, "Ca": 3.69, "La": 2.95, "O": 63.1, "Si": 19.19}, "how_its_cells_were_made": "The learned potential PET-MAD-S 1.6 cooled 6 melts of about 99 atoms (starting temperature 4000 to 4400 K) at 110 to 120 K/ps, with its pressure corrected to DFT's, to 45% of their starting temperature, and then to 300 K in a few ps. VASP, in r²SCAN+rVV10 without spin, then relaxed each glass's atoms and volume at 0 K. Springs kept the hot anions from pairing. So fast a quench leaves more disorder than a real glass has, and the composition may really crystallise or unmix.", "caution": "Some of these results are doubtful; see the notes after them.", "cell": "Number 1 of 6. One cell's values scatter about the glass's.", "atoms_in_the_cell": {"B": 11, "Ca": 4, "La": 3, "O": 63, "Si": 19}, "structure": {"method": "A learned potential's quench, last relaxed in r²SCAN+rVV10 by our DFT code.", "cubic_cell_side_angstrom": 11.371, "positions_angstrom": {"B": [[5.94, 2.69, 9.88], [1.95, 2.02, 8.3], [4.95, 1.54, 0.31], [11.21, 3.97, 5.86], [1.46, 4.26, 9.48], [3.9, 4.07, 9.22], [4.56, 4.88, 6.84], [3.92, 10.38, 2.61], [9.59, 0.76, 8.16], [10.57, 3.97, 1.1], [3.41, 5.36, 1.47]], "Ca": [[11.24, 1.88, 3.67], [7.62, 3.5, 0.67], [10.57, 6.55, 10.7], [9.98, 3.61, 9.04]], "La": [[0.67, 5.64, 3.02], [11.35, 1.33, 0.12], [2.81, 8.48, 0.81]], "O": [[4.86, 7.85, 11.3], [2.76, 6.45, 1.96], [8.52, 7.25, 2.53], [1.88, 1.67, 6.99], [0.57, 3.86, 4.81], [6.34, 1.88, 6.3], [8.04, 4.94, 5.14], [11.22, 0.13, 2.21], [1.28, 10.5, 7.07], [7.69, 4.74, 2.61], [4.71, 3.42, 10.07], [9.36, 9.7, 2.32], [9.81, 3.25, 0.18], [7.36, 5.06, 7.65], [6.25, 10.94, 7.61], [4.26, 0.5, 11.12], [4.61, 9.15, 2.56], [2.88, 10.53, 1.82], [7.13, 3.6, 9.81], [1.22, 3.07, 8.76], [2.75, 4.67, 9.69], [8.32, 1.27, 7.92], [4.03, 10.3, 9.13], [5.95, 6.84, 2.98], [10.48, 3.95, 6.86], [10.86, 10.14, 0.14], [0.05, 3.26, 1.9], [8.76, 5.57, 9.79], [7.03, 9.15, 3.57], [10.53, 5.34, 1.22], [4.51, 5.35, 0.66], [6.76, 7.08, 6.13], [11.2, 6.69, 4.81], [4.99, 8.68, 7.4], [6.17, 1.96, 11.2], [2.71, 1.25, 9.12], [2.03, 2.17, 0.24], [10.06, 11.21, 7.22], [9.28, 8.53, 4.71], [9.26, 6.71, 6.64], [9.23, 2.9, 3.76], [3.81, 11.05, 6.68], [1.84, 10.61, 10.52], [5.97, 5.97, 9.74], [0.97, 8.08, 10.65], [10.93, 8.68, 6.63], [2.81, 4.19, 1.88], [10.31, 1.25, 9.19], [5.86, 1.77, 8.83], [0.51, 8.69, 2.11], [5.16, 4.31, 5.76], [2.1, 0.38, 4.84], [4.35, 6.23, 6.84], [6.94, 6.13, 0.66], [4.36, 11.34, 3.49], [4.18, 4.08, 7.86], [4.45, 2.19, 1.4], [4.79, 8.15, 4.9], [6.55, 3.01, 4.02], [2.36, 1.88, 2.89], [11.11, 9.7, 9.0], [4.13, 2.14, 4.83], [0.36, 4.89, 9.88]], "Si": [[11.16, 10.03, 7.43], [7.31, 5.16, 9.28], [8.57, 8.7, 3.29], [7.87, 5.93, 6.39], [2.87, 2.6, 1.51], [7.97, 3.81, 3.98], [3.29, 1.09, 3.96], [5.54, 2.8, 5.26], [5.62, 8.35, 3.54], [10.93, 9.94, 1.84], [5.49, 6.42, 11.25], [7.28, 6.27, 2.24], [4.79, 10.24, 7.7], [10.21, 7.61, 5.66], [5.22, 7.51, 6.34], [2.3, 0.19, 6.44], [3.22, 0.02, 10.0], [0.53, 9.58, 10.38], [6.73, 1.13, 7.67]]}}, "density": {"method": "The volume that VASP's r²SCAN+rVV10 gave after the learned potential's quench.", "known_error": "It was 4% from the measured density (root mean square) in 45 oxide glasses and dense films.", "g_per_cm3": 2.53}, "thermal_conductivity": {"method": "Calculated by the harmonic theory of Allen and Feldman, in r²SCAN+rVV10 without spin, by our plane-wave PAW DFT code. That relaxed the cell's atoms again at its volume, to 0.003 eV/Å, and found its force constants by perturbation theory, at 500 eV and Γ. They were interpolated to 4×4×4 wavevectors, with the long-ranged forces of the Born charges. A mode's diffusivity sums its couplings to the others by the heat flux, and we gave that sum's delta function a Gaussian's standard deviation of 1.5 meV, which is four spacings of the lower half of the modes. The modes have Bose–Einstein statistics, and the structure is frozen at every temperature. Anharmonicity, the long free paths of sound waves, any electrons' heat and a film's interfaces are left out.", "known_error": "It usually reads low, and it failed its check on films. For about 55 bulk oxide glasses at room temperature, it gave a median 0.8 of the measured value, and 0.65 to 1.1 for eight in ten. About a quarter of those were measured as diffusivities, which we multiplied by our own heat capacities. For 19 oxide and nitride films the median was 0.8 too, but that range was 0.5 to 1.6, and it predicted the changes between one laboratory's films no better than assuming none. In–Zn and In–Ga–Zn oxides read 0.45 to 0.75, and no oxide of Hf or Zr could be checked. Other temperatures are nearly unchecked, and the cold values can be much lower still, as Si₃N₄'s was at 100 K.", "cautions": ["Some of these results are doubtful; see the notes after them."], "at_300_k_w_per_m_k": 0.659, "along_x_y_and_z_at_300_k_w_per_m_k": [0.598, 0.693, 0.685], "by_temperature_w_per_m_k": {"100 K": 0.361, "150 K": 0.479, "200 K": 0.559, "250 K": 0.616, "300 K": 0.659, "400 K": 0.718, "500 K": 0.756, "600 K": 0.781}, "notes_on_the_results": {"cautions": ["In this cell, some interpolated modes away from Γ are imaginary, and are left out."]}}, "dielectric_response": {"method": "Perturbation theory in r²SCAN+rVV10 by our DFT code, on a shifted 2×2×2 mesh, with the ions' part from the harmonic modes at Γ. One soft mode can dominate that part in a cell.", "known_error": "These weren't themselves checked against measurements. In 356 oxide cells both constants were a median 2% above those of a method in VASP, whose static constant erred by about 25% against measured oxides. That one was 1.6 to 1.8 times too high for five of nine films with much La or Zr, and only 0.4 to 0.6 of the four highest measured constants, those of Nb₂O₅, SrTa₂O₆, LaLuO₃ and a bismuth borate.", "electronic_dielectric_constant": 2.34, "static_dielectric_constant": 6.06, "mean_born_charges_e": {"B": 2.15, "Ca": 2.36, "La": 3.68, "O": -1.68, "Si": 3.25}}, "notes_on_the_results": {"caution": ["In this cell, as last relaxed in r²SCAN+rVV10 by our DFT code, boron has only two neighbours within 2 Å at 1 of 11 sites. The learned potential's fast quench often leaves such atoms, which a real glass needn't have. In r²SCAN+rVV10, cells with them typically have a harmonic mode at 1,800 to 2,100 cm⁻¹, which cells without them lack."]}, "run_times": ["r²SCAN+rVV10 relaxation, perturbation theory with a field and Allen–Feldman sums in our DFT code (100 atoms): 479 s on 16 vCPUs (AMD EPYC)."]}